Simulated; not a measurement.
{"material": "amorphous SiO₂/largely crystalline HfO₂ with an oxide layer of 75% Mg and 25% Pr", "family": "dipole layers between amorphous silica and largely crystalline hafnia", "design": {"dopant": "Mg", "codopant": "Pr", "share": 25}, "added_cations_1e14_per_cm2": {"Mg": 5.44, "Pr": 1.81}, "method": "Learned potentials made this structure. NEP89 quenched the two films, and PET-MAD relaxed them, and then, with every mass set to 25 u, melted the middle of the stack at 5000 K, held it at 3200 K for 4.5 ps, cooled it to 1400 K in 9 ps and then to 100 K, and relaxed it. r²SCAN in our DFT code at 500 eV (PAW, Γ point, dipole correction) then relaxed it for up to 12 steps, towards 0.12 eV/Å. Atoms tagged 0 stayed where the potentials put them, and those tagged 2 moved as one body. The undoped stacks' and crystalline oxides' values were calculated beforehand in our DFT code, with the same PAW files. A threshold shift is the vacuum step of a blank, which is the same stack with a layer of HfO₂, less this stack's. The learned potential is poor for open 4f shells, so it melted La in place of Pr, and only the DFT relaxation tells the two apart. There Pr is trivalent, with its 4f electrons held in the core, so their levels are left out of the gap.", "check_against_measurements": "This method missed its check: for six elements, differences between mean shifts were 0.32 V off, where 0.25 was allowed and predicting no change gives 0.44. That supports a large change's direction, and not its size. The other quantities are unchecked. No measured shift was compared for Pr.", "limits": "There is no silicon channel, gate metal or fixed charge, and the layer was put at the interface by hand. The potentials have no explicit long-range electrostatics. PET-MAD's energies favour large dipoles more than r²SCAN's do, so it probably exaggerates differences between layers. The slab's free faces can set its gap. The melt's height is fixed by an assumed volume for each oxide, which the added thickness mostly repeats.", "note": "This is one small glass. Its step scatters from glass to glass by 0.6 to 1.2 V, depending on the layer, so only the mean of many is a prediction. A state's shares are as our DFT code divides it among the atoms, and another division would give other shares.", "caution": "Some of these results are doubtful; see the notes after them.", "zero_of_the_shifts": "The blank only adds HfO₂ to HfO₂, which should shift nothing, yet its vacuum step lies 0.26 ± 0.05 V from that of the stack with no layer, for an unknown cause. So the zero of these shifts is unsure by about that much, and those from the blank were mostly more negative than the measured ones.", "threshold_shift_of_all_cells_V": {"mean": -0.412, "standard_error": 0.072, "cells": 128, "mean_from_the_stack_with_no_layer": -0.147}, "r2SCAN": {"vacuum_step_hafnia_less_silica_eV": 0.695, "slab_gap_eV": 3.282, "highest_filled_state_shares": {"Si": 0.0, "O": 0.95, "Hf": 0.05, "Mg": 0.0, "Pr": 0.0}, "lowest_empty_state_shares": {"Si": 0.27, "O": 0.67, "Hf": 0.01, "Mg": 0.04, "Pr": 0.02}, "threshold_shift_V": -2.099, "largest_force_left_eV_per_angstrom": 0.118, "dopants": {"Mg": {"effective_coordination_number": 3.94, "oxygen_bond_angstrom": 2.003, "share_of_its_oxygens_on_Si": 0.52, "share_of_its_oxygens_on_Hf": 0.52}, "Pr": {"effective_coordination_number": 5.1, "oxygen_bond_angstrom": 2.418, "share_of_its_oxygens_on_Si": 0.69, "share_of_its_oxygens_on_Hf": 0.38}}, "Si_O_Si_bridges": 42, "oxygens_on_one_Si": 12, "O_O_bonds": 0}, "structure_from_the_learned_potentials": {"cell_angstrom": [10.5, 10.5, 28.0], "elements": "Si O Si O O Si Si O Si O O O O Si O Si O O O O Si O Si O O Si Si Si O O O O Si O O Si O O O Si O O O Si O Si O O O O O O O Si Si O O O O O O O Si Si Si O Si O O Si O O O Hf O O O Hf Hf O Hf O O O O O O O O O O Hf O O O Hf O O O Hf O O O O O Hf O O O Hf O Hf O Hf Hf O Hf O O O O O Hf Hf O Hf Hf O O O Hf O Hf Hf O O Hf O O O Hf O Hf Hf Mg O Mg Pr O O Pr Mg O O Mg O Mg Mg O O O", "tags": "00001100011011111111101000011110101011010100110101001100111000000000110012211121221212212221111111212211222122122122121112221111221221122122211111111111111111111", "positions_angstrom": [[4.75, 7.036, 8.458], [2.42, 5.132, 5.712], [0.911, 1.338, 5.977], [9.968, 1.146, 5.208], [4.419, 9.415, 13.923], [7.283, 5.594, 9.143], [4.015, 5.354, 6.09], [6.361, 6.863, 8.668], [9.177, 10.267, 5.641], [0.286, 9.016, 9.522], [1.106, 9.184, 14.059], [8.077, 5.046, 7.81], [0.453, 1.351, 13.836], [3.778, 1.139, 10.406], [6.305, 4.497, 9.837], [7.922, 8.83, 13.394], [2.218, 4.942, 10.217], [4.562, 0.56, 11.744], [4.407, 0.639, 8.999], [2.401, 7.894, 9.519], [1.03, 4.664, 9.08], [4.184, 5.686, 7.698], [3.308, 7.488, 10.823], [8.884, 2.545, 7.922], [4.571, 6.675, 5.301], [6.017, 2.934, 6.064], [1.333, 4.062, 6.305], [4.992, 9.656, 12.459], [0.172, 10.331, 11.847], [8.48, 5.354, 12.623], [4.218, 8.624, 11.433], [9.097, 10.41, 7.281], [0.102, 10.289, 13.506], [2.568, 8.235, 5.321], [4.158, 2.714, 10.512], [8.727, 3.839, 6.949], [6.608, 9.435, 12.591], [6.881, 1.323, 9.643], [7.56, 3.459, 5.86], [9.012, 6.477, 11.617], [10.188, 4.301, 6.312], [7.818, 2.909, 12.214], [1.618, 2.688, 5.471], [0.97, 7.788, 8.673], [0.581, 6.2, 8.674], [0.675, 10.376, 10.332], [4.386, 8.223, 7.397], [2.171, 0.584, 10.367], [6.209, 0.022, 7.316], [10.034, 0.927, 9.743], [0.701, 8.116, 7.139], [10.209, 9.089, 5.12], [10.453, 3.832, 9.889], [1.476, 5.45, 11.646], [6.171, 10.5, 5.686], [0.667, 1.459, 7.576], [8.356, 6.257, 10.165], [6.52, 4.248, 14.146], [4.346, 6.552, 9.986], [5.818, 1.536, 5.225], [7.659, 10.104, 5.111], [1.819, 3.884, 7.827], [4.148, 8.184, 5.775], [5.887, 1.155, 8.426], [1.2, 8.951, 5.835], [4.926, 4.071, 5.672], [9.696, 1.158, 8.167], [5.078, 9.391, 5.185], [8.683, 7.904, 12.284], [7.899, 4.042, 13.393], [1.77, 10.483, 5.846], [5.759, 2.565, 7.635], [1.422, 7.771, 19.309], [4.267, 2.556, 22.465], [0.267, 9.559, 20.877], [9.477, 7.725, 18.562], [6.748, 4.346, 19.258], [5.71, 9.487, 18.588], [6.933, 7.806, 21.362], [4.629, 6.306, 14.879], [4.27, 6.054, 22.464], [3.124, 0.806, 22.887], [2.42, 4.331, 15.475], [5.566, 7.804, 22.834], [4.401, 7.789, 18.931], [0.269, 6.058, 20.876], [5.518, 9.558, 20.878], [1.083, 9.488, 17.29], [0.314, 4.306, 22.831], [8.043, 2.556, 21.073], [8.046, 6.056, 21.071], [5.601, 4.864, 15.796], [9.399, 1.24, 18.536], [3.814, 10.207, 18.253], [7.124, 5.64, 16.888], [0.296, 6.195, 18.619], [1.883, 6.322, 17.284], [1.246, 0.683, 19.314], [8.374, 4.306, 22.884], [2.842, 4.365, 17.404], [5.515, 2.557, 20.878], [3.126, 7.807, 22.886], [9.412, 3.941, 18.574], [1.49, 4.413, 19.106], [0.264, 2.555, 20.874], [9.519, 2.555, 22.461], [3.123, 4.306, 22.889], [4.724, 3.202, 16.53], [5.565, 4.305, 22.834], [9.522, 9.555, 22.465], [6.815, 0.802, 19.179], [9.518, 6.055, 22.462], [0.317, 0.807, 22.834], [9.184, 4.083, 16.446], [1.682, 4.306, 21.361], [2.796, 9.557, 21.074], [4.085, 1.343, 16.948], [5.518, 6.055, 20.877], [8.99, 10.023, 13.786], [8.687, 9.58, 17.092], [4.474, 5.464, 17.574], [8.376, 0.808, 22.889], [4.269, 9.556, 22.463], [6.932, 0.806, 21.363], [7.498, 8.081, 14.774], [2.739, 8.462, 17.912], [10.252, 9.762, 18.655], [2.636, 2.437, 17.952], [2.793, 2.557, 21.076], [2.796, 6.055, 21.074], [5.846, 6.268, 18.752], [5.566, 0.808, 22.836], [1.682, 0.805, 21.359], [8.191, 7.653, 16.892], [6.177, 8.05, 17.073], [8.044, 9.556, 21.081], [1.684, 7.806, 21.36], [3.299, 8.343, 15.998], [8.375, 7.803, 22.888], [0.316, 7.807, 22.833], [6.931, 4.306, 21.36], [6.991, 7.863, 19.29], [7.773, 2.63, 18.838], [0.613, 2.459, 18.679], [2.724, 9.839, 14.852], [2.916, 1.136, 15.433], [4.258, 4.445, 9.646], [2.318, 6.544, 14.862], [1.252, 4.272, 12.672], [0.342, 2.996, 16.631], [10.152, 2.604, 11.858], [5.282, 8.195, 15.306], [9.097, 3.677, 14.431], [9.723, 6.034, 16.671], [1.526, 2.516, 15.081], [0.136, 6.354, 11.447], [6.417, 2.75, 10.813], [7.706, 0.667, 16.667], [7.719, 2.659, 16.832], [2.592, 6.639, 12.029], [5.816, 0.228, 16.774]]}, "structure_after_r2SCAN": {"cell_angstrom": [10.5, 10.5, 28.0], "elements": "Si O Si O O Si Si O Si O O O O Si O Si O O O O Si O Si O O Si Si Si O O O O Si O O Si O O O Si O O O Si O Si O O O O O O O Si Si O O O O O O O Si Si Si O Si O O Si O O O Hf O O O Hf Hf O Hf O O O O O O O O O O Hf O O O Hf O O O Hf O O O O O Hf O O O Hf O Hf O Hf Hf O Hf O O O O O Hf Hf O Hf Hf O O O Hf O Hf Hf O O Hf O O O Hf O Hf Hf Mg O Mg Pr O O Pr Mg O O Mg O Mg Mg O O O", "tags": "00001100011011111111101000011110101011010100110101001100111000000000110012211121221212212221111111212211222122122122121112221111221221122122211111111111111111111", "positions_angstrom": [[4.75, 7.036, 8.458], [2.42, 5.132, 5.712], [0.911, 1.338, 5.977], [9.968, 1.146, 5.208], [4.288, 9.57, 13.834], [7.277, 5.592, 9.133], [4.015, 5.354, 6.09], [6.361, 6.863, 8.668], [9.177, 10.267, 5.641], [0.298, 9.01, 9.541], [0.965, 9.217, 14.019], [8.077, 5.046, 7.81], [0.26, 1.401, 13.84], [3.713, 1.18, 10.313], [6.274, 4.511, 9.806], [7.791, 8.897, 13.281], [2.175, 4.969, 10.213], [4.49, 0.626, 11.65], [4.382, 0.659, 8.933], [2.416, 7.871, 9.457], [1.003, 4.66, 9.076], [4.184, 5.686, 7.698], [3.257, 7.478, 10.813], [8.884, 2.545, 7.922], [4.571, 6.675, 5.301], [6.017, 2.934, 6.064], [1.333, 4.062, 6.305], [4.892, 9.73, 12.378], [0.178, 10.428, 11.837], [8.2, 5.502, 12.575], [4.112, 8.665, 11.393], [9.097, 10.41, 7.281], [-0.038, 10.34, 13.484], [2.568, 8.235, 5.321], [4.085, 2.754, 10.413], [8.727, 3.839, 6.949], [6.496, 9.489, 12.45], [6.861, 1.321, 9.65], [7.56, 3.459, 5.86], [8.913, 6.532, 11.594], [10.188, 4.301, 6.312], [7.714, 2.996, 12.158], [1.618, 2.688, 5.471], [0.97, 7.788, 8.673], [0.564, 6.203, 8.668], [0.646, 10.402, 10.318], [4.386, 8.223, 7.397], [2.131, 0.606, 10.27], [6.209, 0.022, 7.316], [9.984, 0.925, 9.737], [0.701, 8.116, 7.139], [10.209, 9.089, 5.12], [10.423, 3.83, 9.867], [1.394, 5.434, 11.638], [6.171, 10.5, 5.686], [0.667, 1.459, 7.576], [8.371, 6.271, 10.106], [6.321, 4.328, 14.068], [4.338, 6.566, 9.995], [5.818, 1.536, 5.225], [7.659, 10.104, 5.111], [1.819, 3.884, 7.827], [4.148, 8.184, 5.775], [5.887, 1.155, 8.426], [1.2, 8.951, 5.835], [4.926, 4.071, 5.672], [9.696, 1.158, 8.167], [5.078, 9.391, 5.185], [8.604, 7.994, 12.182], [7.712, 4.146, 13.326], [1.77, 10.483, 5.846], [5.759, 2.565, 7.635], [1.033, 8.098, 19.18], [3.848, 2.873, 22.341], [-0.153, 9.876, 20.753], [9.121, 7.988, 18.452], [6.36, 4.661, 19.133], [5.347, 9.777, 18.468], [6.514, 8.123, 21.238], [4.364, 6.448, 14.716], [3.85, 6.372, 22.34], [2.704, 1.124, 22.763], [1.998, 4.58, 15.44], [5.146, 8.121, 22.71], [4.047, 8.073, 18.795], [-0.15, 6.375, 20.752], [5.098, 9.875, 20.754], [0.743, 9.75, 17.136], [-0.105, 4.623, 22.707], [7.624, 2.873, 20.949], [7.626, 6.373, 20.947], [5.347, 5.042, 15.683], [8.993, 1.517, 18.373], [3.446, 10.477, 18.129], [6.858, 5.892, 16.718], [-0.054, 6.481, 18.497], [1.596, 6.628, 17.199], [0.856, 0.972, 19.174], [7.954, 4.623, 22.76], [2.536, 4.652, 17.316], [5.095, 2.874, 20.754], [2.706, 8.124, 22.762], [9.048, 4.259, 18.451], [1.135, 4.698, 18.976], [-0.156, 2.872, 20.75], [9.099, 2.872, 22.337], [2.703, 4.624, 22.765], [4.363, 3.473, 16.449], [5.145, 4.622, 22.71], [9.102, 9.872, 22.341], [6.441, 1.129, 19.045], [9.099, 6.372, 22.338], [-0.102, 1.124, 22.71], [8.821, 4.367, 16.343], [1.262, 4.623, 21.237], [2.376, 9.874, 20.95], [3.757, 1.605, 16.864], [5.098, 6.372, 20.753], [8.853, 10.087, 13.653], [8.372, 9.835, 16.954], [4.188, 5.758, 17.387], [7.956, 1.125, 22.765], [3.85, 9.873, 22.339], [6.512, 1.123, 21.239], [7.324, 8.172, 14.646], [2.384, 8.723, 17.791], [9.913, 10.025, 18.51], [2.233, 2.703, 17.759], [2.373, 2.874, 20.952], [2.377, 6.372, 20.95], [5.484, 6.574, 18.636], [5.146, 1.125, 22.712], [1.262, 1.122, 21.235], [7.887, 7.906, 16.776], [5.88, 8.318, 16.944], [7.624, 9.874, 20.957], [1.264, 8.123, 21.236], [3.066, 8.555, 15.901], [7.955, 8.12, 22.764], [-0.103, 8.124, 22.709], [6.512, 4.623, 21.236], [6.619, 8.165, 19.172], [7.402, 2.97, 18.753], [0.231, 2.742, 18.546], [2.59, 10.042, 14.728], [2.685, 1.346, 15.298], [4.225, 4.489, 9.632], [2.032, 6.81, 14.807], [1.164, 4.209, 12.602], [-0.093, 3.176, 16.53], [10.026, 2.626, 11.898], [5.016, 8.3, 15.208], [8.94, 3.828, 14.33], [9.453, 6.299, 16.555], [1.217, 2.695, 15.107], [0.044, 6.341, 11.519], [6.348, 2.766, 10.78], [7.405, 0.977, 16.772], [7.314, 3.008, 16.742], [2.496, 6.654, 12.008], [5.498, 0.519, 16.703]]}, "notes_on_the_results": {"known_limit": "Where our DFT code holds a lanthanide's 4f shell in the core, it uses pslibrary's PAW files with an added f projector. That projector was set by agreement with VASP, so a repeat in VASP isn't wholly independent. "}, "run_times": ["melt and quench of 2 cells with the learned potential PET-MAD, 64 runs (161 atoms): 2,188 to 4,863 s each on 4 vCPUs (AMD EPYC, Intel Xeon).", "r²SCAN relaxation in our DFT code, 128 runs (161 atoms): 121 to 919 s each on 16 vCPUs (AMD EPYC, Intel Xeon).", "HSE06 single point in our DFT code, 4 runs (161 atoms): 596 to 662 s each on 16 vCPUs (AMD EPYC)."]}